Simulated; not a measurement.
{"formula": "La2ZnPtO6", "space_group": "R-3", "property": "elastic stiffness", "method": {"name": "r²SCAN, from the stresses under strains of about 1% with the atoms relaxed, at 0 K", "program": "dft", "known_error": "In our tests of r²SCAN on semiconductors and insulators without moments, the bulk modulus was typically 6% from the measured one (167 crystals), and the shear modulus 4%, mostly too high (57)."}, "notes": ["The constants are the independent ones, in Voigt's notation, with x along a and y in the plane of a and b.", "The first three moduli are a polycrystal's, as Hill's means of Reuss's and Voigt's bounds, and they give the sound speeds and the Debye temperature. The hydrostatic bulk modulus is a single crystal's, in the limit of zero pressure. The minimum conductivity is Cahill's estimate of what vibrations alone would carry in the same solid fully disordered, at high temperature, and isn't the crystal's.", "An elastically stable crystal can still have unstable vibrations.", "The values leave out spin–orbit coupling.", "The remaining notes are on the crystal's structure and ground state.", "The gap of an oxide of Zn, Cd, In or tetravalent Sn in r²SCAN is often half the real one."], "structure": {"cell": {"a": 5.708, "c": 13.307}, "sites": [["La", "6c", 0, 0, 0.2507], ["Zn", "3a", 0, 0, 0], ["Pt", "3b", 0, 0, 0.5], ["O", "18f", 0.0047, 0.4204, 0.2497]], "relaxed_in": "r²SCAN", "starting_structure": "a calculated one, made by putting other elements into a structure from the Materials Project or the Crystallography Open Database and relaxing it with the learned potential PET-OMat"}, "values": {"bulk_modulus_GPa": 170, "shear_modulus_GPa": 57.8, "young_modulus_GPa": 156, "poisson_ratio": 0.35, "elastically_stable": true, "elastic_constants_GPa": {"C11": 264, "C12": 151, "C13": 124, "C33": 218, "C44": 61.7, "C14": -6.1, "C15": 10.9}, "density_g_per_cm3": 8.41, "hydrostatic_bulk_modulus_GPa": 168, "bulk_modulus_bounds_GPa": [168, 172], "shear_modulus_bounds_GPa": [56.6, 59.1], "universal_anisotropy_index": 0.24, "bulk_over_shear_modulus": 2.94, "young_moduli_along_x_y_z_GPa": [155, 155, 143], "linear_compressibilities_along_x_y_z_per_TPa": [1.57, 1.57, 2.8], "longitudinal_sound_speed_km_per_s": 5.42, "transverse_sound_speed_km_per_s": 2.62, "mean_sound_speed_km_per_s": 2.95, "debye_temperature_K": 378, "minimum_lattice_thermal_conductivity_W_per_m_K": 1.1}, "ground_state": {"method": "r²SCAN", "program": "dft", "energy_above_hull_meV_per_atom": 12, "magnetic_order": "none"}, "notes_on_the_results": {"notes": ["The remaining notes are on the crystal's structure and ground state.", "The crystal lies 12 meV per atom above another structure of this formula, one built by analogy with a form of Pr₂ZnPtO₆, in space group P2_1/c."]}, "run_times": {"this_property": ["r²SCAN relaxation in a fixed cell for the elastic constants, 5 runs (10 atoms, 162 k-points): from 5 s (1 step) to 21 s (9 steps) on 16 vCPUs (AMD EPYC), summing to 77 s."]}}